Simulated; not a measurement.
{"formula": "LaPdAu11", "space_group": "C2/m", "property": "Bader charges", "method": {"name": "r²SCAN, with Bader's analysis of the density", "program": "our DFT code", "known_error": "In our tests on over 100 crystals, our DFT code's and VASP's mean charges of an element differed by 0.01 e in the median, and by about 0.3 e at most, in perchlorates, where our DFT code's match a calculation with all the electrons."}, "notes": ["Sites are numbered by element in the order of the structure's list, and are given only where an element's atoms differ by 0.05 e or more.", "A Bader charge is not an oxidation state: in a salt it's usually smaller, and in an alloy it also counts how the atoms share the space.", "Our own script averages the atoms' charges, and gives any maximum of the density on a bond between two like atoms of a non-metal or metalloid to those atoms.", "Electrons between the atoms, as in an electride, count as an atom's unless the density has a maximum there.", "The values leave out spin–orbit coupling."], "structure": {"cell": {"a": 5.605, "b": 13.551, "c": 7.065, "beta": 112.16}, "sites": [["La", "2a", 0, 0, 0], ["Pd", "2c", 0, 0, 0.5], ["Au", "2d", 0, 0.5, 0.5], ["Au", "4e", 0.25, 0.25, 0], ["Au", "8j", 0.1092, 0.3931, 0.2159], ["Au", "8j", 0.1607, 0.1704, 0.3516]], "relaxed_in": "r²SCAN", "starting_structure": "a calculated one from the Alexandria database"}, "values": {"mean_charges_e": {"La": 1.86, "Pd": -0.02, "Au": -0.17}, "charges_of_unlike_sites_e": {"Au1": -0.15, "Au2": -0.11, "Au3": -0.2, "Au4": -0.17}, "mean_basin_volumes_Å3": {"La": 21.2, "Pd": 15.6, "Au": 19.2}}, "ground_state": {"method": "r²SCAN", "program": "our DFT code", "energy_above_hull_meV_per_atom": 13, "magnetic_order": "none"}, "run_times": {"this_property": ["Our DFT code, r²SCAN single point with Bader charges (13 atoms, 420 k-points): 16 s on 16 vCPUs (AMD EPYC)."]}}